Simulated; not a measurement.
{"series": "the step X–H → bare X + H in a nearby bond (X is the site's own atom), at the dangling bonds in a stack of HfSiO₄ on Si(001)", "what_changes": "the site", "about": "These values are gathered from the members' own records, and the series may have further members that aren't given here. A pair of members is compared in the methods that have both. The methods disagree on it if two put it in opposite orders, each by more than any stated margin, and it's otherwise too close to tell if one is within that margin. Signs are counted likewise. A percentage is null where the mean size is within the margin. Agreement between methods doesn't show that they're right.", "quantities": [{"quantity": "the barrier from the start, in eV", "methods_and_checks": ["Plane-wave PAW DFT, with waves that fade out about a cutoff of 510 eV and end at 561, the one k-point (¼, ¼, ¼) and 0.01 eV of Gaussian smearing. A learned potential proposed each route, and r²SCAN and HSE06 each relaxed its ends and its elastic band, unless a member's note says otherwise. The other hybrids are single points on HSE06's path, and the other functionals on r²SCAN's. Each member has its own lowest route, so the partner atoms can differ, as well as what the series changes. A route has a start and an end. Each is this route's own local minimum, with the reactants or the products side by side, and their lowest form can lie well under it. Against 10 measured activation energies of H₂'s reaction with dangling bonds and of the H's loss, with zero-point terms, HSE06 was 0.35 eV off on average (16% of their size). That missed our marks, but beat predicting no change between like cases. The others' mean misses were: HISS 0.36 eV (17%), r²SCAN 0.39 eV (18%). At the Si and Ge of a channel, its barriers counted from H₂ in the gas were on average 0.33 eV too low (21%), and its energies to free an H atom 0.48 eV too high (18%). Some of the measured barriers count from H₂ dissolved in the oxide, which could move that first error by 0.1 eV (6%) either way. Those are all in Si, SiGe, SiC or SiO₂, and no other material's, passivant's or step's energy was checked."], "members": [{"member": "a dangling bond on Si, backed by three Si, at H114, 0.6 Å into the Si from interface 1, the upper (001) face of Si under HfSiO₄", "HSE06": 2.54, "HISS": 2.82, "r²SCAN": 2.43, "RPBE": 2.28}, {"member": "a dangling bond on Si, backed by three Si, at H126, 0.5 Å into the Si from interface 2, the lower (001) face of Si under HfSiO₄", "HSE06": 2.51, "HISS": 2.79, "r²SCAN": 2.41, "RPBE": 2.26}, {"member": "a dangling bond on Si, backed by two Si and one O, at H108, 0.7 Å into the Si from interface 1, the upper (001) face of Si under HfSiO₄", "HSE06": 2.89, "HISS": 3.15, "r²SCAN": 2.81, "RPBE": 2.66}, {"member": "a dangling bond on Si, backed by two Si and one O, at H120, 0.6 Å into the Si from interface 2, the lower (001) face of Si under HfSiO₄", "note": "In r²SCAN another route's end, with the products placed otherwise, lies 0.14 eV under this one's, so the barrier from there is that much higher.", "HSE06": 2.75, "HISS": 3.01, "r²SCAN": 2.68, "RPBE": 2.54}], "agreement": {"margin": 0.05, "all methods": {"on_each_member's_sign": {"agree": 4, "disagree": 0}, "on_each_pair's_order": {"agree": 5, "disagree": 0, "too_close_to_tell": 1}}, "HISS against HSE06": {"on_each_member's_sign": {"agree": 4, "disagree": 0}, "on_each_pair's_order": {"agree": 5, "disagree": 0, "too_close_to_tell": 1}, "mean_difference": 0.27, "mean_absolute_difference_as_percent_of_the_mean_size": 10.1, "mean_absolute_difference_in_changes_between_members_as_percent_of_their_mean_size": 5.9}, "r²SCAN against HSE06": {"on_each_member's_sign": {"agree": 4, "disagree": 0}, "on_each_pair's_order": {"agree": 5, "disagree": 0, "too_close_to_tell": 1}, "mean_difference": -0.09, "mean_absolute_difference_as_percent_of_the_mean_size": 3.4, "mean_absolute_difference_in_changes_between_members_as_percent_of_their_mean_size": 10.4}, "RPBE against HSE06": {"on_each_member's_sign": {"agree": 4, "disagree": 0}, "on_each_pair's_order": {"agree": 5, "disagree": 0, "too_close_to_tell": 1}, "mean_difference": -0.238, "mean_absolute_difference_as_percent_of_the_mean_size": 8.9, "mean_absolute_difference_in_changes_between_members_as_percent_of_their_mean_size": 12.6}}}, {"quantity": "the reverse barrier, in eV", "methods_and_checks": ["Plane-wave PAW DFT, with waves that fade out about a cutoff of 510 eV and end at 561, the one k-point (¼, ¼, ¼) and 0.01 eV of Gaussian smearing. A learned potential proposed each route, and r²SCAN and HSE06 each relaxed its ends and its elastic band, unless a member's note says otherwise. The other hybrids are single points on HSE06's path, and the other functionals on r²SCAN's. Each member has its own lowest route, so the partner atoms can differ, as well as what the series changes. A route has a start and an end. Each is this route's own local minimum, with the reactants or the products side by side, and their lowest form can lie well under it. Against 10 measured activation energies of H₂'s reaction with dangling bonds and of the H's loss, with zero-point terms, HSE06 was 0.35 eV off on average (16% of their size). That missed our marks, but beat predicting no change between like cases. The others' mean misses were: HISS 0.36 eV (17%), r²SCAN 0.39 eV (18%). At the Si and Ge of a channel, its barriers counted from H₂ in the gas were on average 0.33 eV too low (21%), and its energies to free an H atom 0.48 eV too high (18%). Some of the measured barriers count from H₂ dissolved in the oxide, which could move that first error by 0.1 eV (6%) either way. Those are all in Si, SiGe, SiC or SiO₂, and no other material's, passivant's or step's energy was checked."], "members": [{"member": "a dangling bond on Si, backed by three Si, at H114, 0.6 Å into the Si from interface 1, the upper (001) face of Si under HfSiO₄", "HSE06": 0.99, "HISS": 1.12, "r²SCAN": 0.94, "RPBE": 0.82}, {"member": "a dangling bond on Si, backed by three Si, at H126, 0.5 Å into the Si from interface 2, the lower (001) face of Si under HfSiO₄", "HSE06": 0.6, "HISS": 0.7, "r²SCAN": 0.58, "RPBE": 0.49}, {"member": "a dangling bond on Si, backed by two Si and one O, at H108, 0.7 Å into the Si from interface 1, the upper (001) face of Si under HfSiO₄", "HSE06": 0.84, "HISS": 0.93, "r²SCAN": 0.84, "RPBE": 0.78}, {"member": "a dangling bond on Si, backed by two Si and one O, at H120, 0.6 Å into the Si from interface 2, the lower (001) face of Si under HfSiO₄", "note": "In r²SCAN another route's end, with the products placed otherwise, lies 0.14 eV under this one's, so the barrier from there is that much higher.", "HSE06": 0.52, "HISS": 0.61, "r²SCAN": 0.52, "RPBE": 0.46}], "agreement": {"margin": 0.05, "all methods": {"on_each_member's_sign": {"agree": 4, "disagree": 0}, "on_each_pair's_order": {"agree": 4, "disagree": 0, "too_close_to_tell": 2}}, "HISS against HSE06": {"on_each_member's_sign": {"agree": 4, "disagree": 0}, "on_each_pair's_order": {"agree": 6, "disagree": 0}, "mean_difference": 0.103, "mean_absolute_difference_as_percent_of_the_mean_size": 13.9, "mean_absolute_difference_in_changes_between_members_as_percent_of_their_mean_size": 7.9}, "r²SCAN against HSE06": {"on_each_member's_sign": {"agree": 4, "disagree": 0}, "on_each_pair's_order": {"agree": 6, "disagree": 0}, "mean_difference": -0.0175, "mean_absolute_difference_as_percent_of_the_mean_size": 2.4, "mean_absolute_difference_in_changes_between_members_as_percent_of_their_mean_size": 10.3}, "RPBE against HSE06": {"on_each_member's_sign": {"agree": 4, "disagree": 0}, "on_each_pair's_order": {"agree": 4, "disagree": 0, "too_close_to_tell": 2}, "mean_difference": -0.1, "mean_absolute_difference_as_percent_of_the_mean_size": 13.6, "mean_absolute_difference_in_changes_between_members_as_percent_of_their_mean_size": 23.0}}}, {"quantity": "the reaction energy, in eV", "methods_and_checks": ["Plane-wave PAW DFT, with waves that fade out about a cutoff of 510 eV and end at 561, the one k-point (¼, ¼, ¼) and 0.01 eV of Gaussian smearing. A learned potential proposed each route, and r²SCAN and HSE06 each relaxed its ends and its elastic band, unless a member's note says otherwise. The other hybrids are single points on HSE06's path, and the other functionals on r²SCAN's. Each member has its own lowest route, so the partner atoms can differ, as well as what the series changes. A route has a start and an end. Each is this route's own local minimum, with the reactants or the products side by side, and their lowest form can lie well under it. Against 10 measured activation energies of H₂'s reaction with dangling bonds and of the H's loss, with zero-point terms, HSE06 was 0.35 eV off on average (16% of their size). That missed our marks, but beat predicting no change between like cases. The others' mean misses were: HISS 0.36 eV (17%), r²SCAN 0.39 eV (18%). At the Si and Ge of a channel, its barriers counted from H₂ in the gas were on average 0.33 eV too low (21%), and its energies to free an H atom 0.48 eV too high (18%). Some of the measured barriers count from H₂ dissolved in the oxide, which could move that first error by 0.1 eV (6%) either way. Those are all in Si, SiGe, SiC or SiO₂, and no other material's, passivant's or step's energy was checked."], "members": [{"member": "a dangling bond on Si, backed by three Si, at H114, 0.6 Å into the Si from interface 1, the upper (001) face of Si under HfSiO₄", "HSE06": 1.55, "HISS": 1.7, "r²SCAN": 1.48, "RPBE": 1.45}, {"member": "a dangling bond on Si, backed by three Si, at H126, 0.5 Å into the Si from interface 2, the lower (001) face of Si under HfSiO₄", "HSE06": 1.91, "HISS": 2.08, "r²SCAN": 1.83, "RPBE": 1.77}, {"member": "a dangling bond on Si, backed by two Si and one O, at H108, 0.7 Å into the Si from interface 1, the upper (001) face of Si under HfSiO₄", "HSE06": 2.05, "HISS": 2.22, "r²SCAN": 1.97, "RPBE": 1.88}, {"member": "a dangling bond on Si, backed by two Si and one O, at H120, 0.6 Å into the Si from interface 2, the lower (001) face of Si under HfSiO₄", "note": "In r²SCAN another route's end, with the products placed otherwise, lies 0.14 eV under this one's, so the barrier from there is that much higher.", "HSE06": 2.23, "HISS": 2.4, "r²SCAN": 2.16, "RPBE": 2.08}], "agreement": {"margin": 0.05, "all methods": {"on_each_member's_sign": {"agree": 4, "disagree": 0}, "on_each_pair's_order": {"agree": 6, "disagree": 0}}, "HISS against HSE06": {"on_each_member's_sign": {"agree": 4, "disagree": 0}, "on_each_pair's_order": {"agree": 6, "disagree": 0}, "mean_difference": 0.165, "mean_absolute_difference_as_percent_of_the_mean_size": 8.5, "mean_absolute_difference_in_changes_between_members_as_percent_of_their_mean_size": 2.8}, "r²SCAN against HSE06": {"on_each_member's_sign": {"agree": 4, "disagree": 0}, "on_each_pair's_order": {"agree": 6, "disagree": 0}, "mean_difference": -0.075, "mean_absolute_difference_as_percent_of_the_mean_size": 3.9, "mean_absolute_difference_in_changes_between_members_as_percent_of_their_mean_size": 1.8}, "RPBE against HSE06": {"on_each_member's_sign": {"agree": 4, "disagree": 0}, "on_each_pair's_order": {"agree": 6, "disagree": 0}, "mean_difference": -0.14, "mean_absolute_difference_as_percent_of_the_mean_size": 7.2, "mean_absolute_difference_in_changes_between_members_as_percent_of_their_mean_size": 10.1}}}, {"quantity": "the top's height over the separated reactants, with the site neutral, any molecule in the gas and any carrier at the band edge of Si, in eV", "methods_and_checks": ["Plane-wave PAW DFT, with waves that fade out about a cutoff of 510 eV and end at 561, the one k-point (¼, ¼, ¼) and 0.01 eV of Gaussian smearing. A learned potential proposed each route, and r²SCAN and HSE06 each relaxed its ends and its elastic band, unless a member's note says otherwise. The other hybrids are single points on HSE06's path, and the other functionals on r²SCAN's. Each member has its own lowest route, so the partner atoms can differ, as well as what the series changes. A route has a start and an end. Each is this route's own local minimum, with the reactants or the products side by side, and their lowest form can lie well under it. Against 10 measured activation energies of H₂'s reaction with dangling bonds and of the H's loss, with zero-point terms, HSE06 was 0.35 eV off on average (16% of their size). That missed our marks, but beat predicting no change between like cases. The others' mean misses were: HISS 0.36 eV (17%), r²SCAN 0.39 eV (18%). At the Si and Ge of a channel, its barriers counted from H₂ in the gas were on average 0.33 eV too low (21%), and its energies to free an H atom 0.48 eV too high (18%). Some of the measured barriers count from H₂ dissolved in the oxide, which could move that first error by 0.1 eV (6%) either way. Those are all in Si, SiGe, SiC or SiO₂, and no other material's, passivant's or step's energy was checked."], "members": [{"member": "a dangling bond on Si, backed by three Si, at H114, 0.6 Å into the Si from interface 1, the upper (001) face of Si under HfSiO₄", "HSE06": 2.54, "HISS": 2.82, "r²SCAN": 2.43, "RPBE": 2.28}, {"member": "a dangling bond on Si, backed by three Si, at H126, 0.5 Å into the Si from interface 2, the lower (001) face of Si under HfSiO₄", "HSE06": 2.51, "HISS": 2.79, "r²SCAN": 2.41, "RPBE": 2.26}, {"member": "a dangling bond on Si, backed by two Si and one O, at H108, 0.7 Å into the Si from interface 1, the upper (001) face of Si under HfSiO₄", "HSE06": 2.89, "HISS": 3.15, "r²SCAN": 2.81, "RPBE": 2.66}, {"member": "a dangling bond on Si, backed by two Si and one O, at H120, 0.6 Å into the Si from interface 2, the lower (001) face of Si under HfSiO₄", "note": "In r²SCAN another route's end, with the products placed otherwise, lies 0.14 eV under this one's, so the barrier from there is that much higher.", "HSE06": 2.75, "HISS": 3.01, "r²SCAN": 2.68, "RPBE": 2.54}], "agreement": {"margin": 0.05, "all methods": {"on_each_member's_sign": {"agree": 4, "disagree": 0}, "on_each_pair's_order": {"agree": 5, "disagree": 0, "too_close_to_tell": 1}}, "HISS against HSE06": {"on_each_member's_sign": {"agree": 4, "disagree": 0}, "on_each_pair's_order": {"agree": 5, "disagree": 0, "too_close_to_tell": 1}, "mean_difference": 0.27, "mean_absolute_difference_as_percent_of_the_mean_size": 10.1, "mean_absolute_difference_in_changes_between_members_as_percent_of_their_mean_size": 5.9}, "r²SCAN against HSE06": {"on_each_member's_sign": {"agree": 4, "disagree": 0}, "on_each_pair's_order": {"agree": 5, "disagree": 0, "too_close_to_tell": 1}, "mean_difference": -0.09, "mean_absolute_difference_as_percent_of_the_mean_size": 3.4, "mean_absolute_difference_in_changes_between_members_as_percent_of_their_mean_size": 10.4}, "RPBE against HSE06": {"on_each_member's_sign": {"agree": 4, "disagree": 0}, "on_each_pair's_order": {"agree": 5, "disagree": 0, "too_close_to_tell": 1}, "mean_difference": -0.238, "mean_absolute_difference_as_percent_of_the_mean_size": 8.9, "mean_absolute_difference_in_changes_between_members_as_percent_of_their_mean_size": 12.6}}}]}